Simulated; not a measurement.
{"material": "ErAs on 3C-SiC(001)", "family": "contacts to silicon carbide", "design": {"semiconductor": "3C-SiC", "face": "(001)", "contact": "ErAs"}, "name": "ErAs on 3C-SiC(001)", "semiconductor": "3C-SiC", "semiconductor_face": "(001)", "contact": "ErAs", "contact_structure": "rock salt", "contact_space_group": "Fm-3m", "spin": "none, so any magnetic order is left out", "terminating_element": null, "segregated_element": null, "method": "Periodic cells of alternating semiconductor and contact, each with two interfaces and its own orientation of the contact, which takes the strain. The learned potential PET-MAD chose each cell's endings and arrangement. Our DFT code then relaxed all but the semiconductor's middle in r²SCAN (PAW, 480 eV). A barrier joins r²SCAN's Fermi level to the bulk's HSE06 band edges through the electrostatic potential in that middle, with spin–orbit coupling in the valence edge. It and the interface energy are means of the cell's two interfaces. The interface energy is against the bulk semiconductor and the strained contact, whose strain energy is the learned potential's, at the chemical potentials given, which are in the middle of any range that is left free, and against the pure element for any added atoms. That with no reservoir has each cell at the potentials that favour it least, of those that the two crystals allow. A relaxation has settled once its forces are under 0.12 eV/Å and the next step promises under 0.03 eV, or once they are under 0.35 eV/Å and two steps have gained under 0.03 eV.", "check_against_measurements": {"summary": "This method failed its comparison with measurements on such contacts. Against 8 published barriers of cleanly laid or reacted contacts on bare 6H-SiC, it was 0.39 eV off (root mean square), and 0.18 eV too high on average. Seven more, on oxygen-covered 3C-SiC, were 0.71 eV too low. Over all 15, the difference between two contacts was 0.51 eV off, which is worse than the 0.41 eV of predicting none, and had the right sign in only 12 of 23 pairs that differ by 0.2 eV or more. Most compounds, and interface energies, are unchecked. The calculated gaps are 0.11 to 0.14 eV under the measured ones in Hara's thesis (Kyoto University). So these values are this method's, and aren't known to be a real contact's.", "properties": {}}, "known_limit": "Where our DFT code holds a lanthanide's 4f shell in the core, it uses pslibrary's PAW files with an added f projector. That projector was set by agreement with VASP, so a repeat in VASP isn't wholly independent.", "notes": ["with one cell, the barrier is that of the arrangement found, and another search could give a different one", "arsenic's chemical potential is against its layers as r²SCAN relaxed them, which lie much further apart than in grey arsenic", "the 4f electrons of Er are held in the core, as for a trivalent atom", "every interface is clean and at 0 K; the search lets the outer 3 to 4 Å of each crystal mix, which for a reactive metal can take up most or all of the contact, as that may be only 11 Å thick", "the search is short and can miss the lowest arrangement, and the barriers have no image lowering or band bending", "the k-mesh is shifted to leave out the zone's centre, so states at a band's very edge aren't sampled; a negative barrier means that the Fermi level lies in the band, and its size is rough", "VASP supplied the band edges' small steps from the k-mesh to the true extrema, and the spin–orbit shift", "the learned potential was given Y in place of Er"], "electron_barrier_eV": 0.61, "hole_barrier_eV": 1.61, "hse06_band_gap_eV": 2.22, "interface_energy_J_per_m2": 2.39, "interface_energy_with_no_reservoir_J_per_m2": 2.69, "values_are": "means over the cells", "cells_without_a_result": 0, "barrier_standard_error_eV": 0.27, "barrier_standard_error_is": "from the 0.27 eV by which such a contact's cells usually scatter", "chemical_potentials_against_the_elements_eV": {"Si": -0.36, "C": -0.36, "Er": -1.8, "As": -1.8}, "cells": [{"contact_face": "(100)", "contact_strains_percent": [-4.1, -4.1], "area_angstrom2": 75.8, "formula": "C72As25Er25Si80", "electron_barrier_eV": 0.61, "hole_barrier_eV": 1.61, "interface_energy_J_per_m2": 2.39, "k_mesh": [4, 4, 1], "largest_force_eV_per_angstrom": 0.088, "relaxation_settled": true, "thickest_mixed_layer_angstrom": 0.0, "contact_atoms": 50, "contact_atoms_over_3.6_angstrom_from_the_semiconductors": 30, "structure_from_the_learned_potential": {"lattice_angstrom": [[6.157, 6.157, 0.0], [-6.157, 6.157, 0.0], [-0.602, -1.869, 36.999]], "species": ["Er", "As", "As", "Er", "Er", "Er", "Er", "As", "As", "As", "As", "As", "Er", "Er", "Er", "Er", "Er", "As", "As", "As", "Si", "Si", "Si", "Si", "Si", "Si", "Si", "Si", "C", "C", "C", "C", "C", "C", "C", "C", "Si", "Si", "Si", "Si", "Si", "Si", "Si", "Si", "C", "C", "C", "C", "C", "C", "C", "C", "Si", "Si", "Si", "Si", "Si", "Si", "Si", "Si", "C", "C", "C", "C", "C", "C", "C", "C", "Si", "Si", "Si", "Si", "Si", "Si", "Si", "Si", "C", "C", "C", "C", "C", "C", "C", "C", "Si", "Si", "Si", "Si", "Si", "Si", "Si", "Si", "C", "C", "C", "C", "C", "C", "C", "C", "Si", "Si", "Si", "Si", "Si", "Si", "Si", "Si", "C", "C", "C", "C", "C", "C", "C", "C", "Si", "Si", "Si", "Si", "Si", "Si", "Si", "Si", "C", "C", "C", "C", "C", "C", "C", "C", "Si", "Si", "Si", "Si", "Si", "Si", "Si", "Si", "C", "C", "C", "C", "C", "C", "C", "C", "Si", "Si", "Si", "Si", "Si", "Si", "Si", "Si", "C", "C", "C", "C", "C", "C", "C", "C", "Si", "Si", "Si", "Si", "Si", "Si", "Si", "Si", "As", "As", "As", "Er", "Er", "Er", "Er", "Er", "As", "As", "As", "As", "As", "Er", "Er", "Er", "Er", "As", "As", "Er", "Er", "Er", "Er", "Er", "Er", "As", "As", "As", "As", "As"], "cartesian_positions_angstrom": [[-0.003, 7.71, -16.3], [1.196, 5.261, -16.09], [-1.199, 10.164, -16.108], [2.459, 2.785, -16.114], [3.698, 6.477, -16.097], [-1.245, 4.014, -16.099], [-4.913, 5.249, -16.124], [0.0, 1.552, -16.028], [2.441, 8.945, -15.991], [-2.447, 6.477, -15.99], [2.452, 2.854, -13.306], [3.713, 6.401, -13.297], [-1.209, 10.147, -13.176], [1.217, 5.264, -13.17], [2.514, 8.833, -13.06], [-2.51, 6.58, -13.066], [0.004, 1.55, -13.007], [-4.905, 5.172, -12.627], [-1.25, 4.085, -12.632], [-0.002, 7.704, -12.015], [4.495, 7.704, -10.419], [-4.494, 7.7, -10.414], [1.865, 4.659, -10.341], [4.289, 4.586, -10.343], [-4.266, 4.663, -10.3], [-1.896, 4.582, -10.298], [1.811, 7.715, -10.276], [-1.81, 7.687, -10.275], [1.561, 3.084, -9.285], [4.595, 6.163, -9.287], [1.524, 9.27, -9.276], [-1.526, 6.132, -9.276], [-4.605, 6.177, -9.263], [-1.554, 3.068, -9.263], [1.56, 6.183, -9.233], [-1.562, 9.22, -9.233], [6.147, 6.163, -8.214], [0.009, 3.082, -8.214], [-0.013, 9.244, -8.192], [0.013, 6.156, -8.192], [3.094, 6.16, -8.147], [3.065, 3.084, -8.146], [3.08, 9.237, -8.137], [-3.081, 6.165, -8.137], [-0.001, 1.544, -7.111], [0.005, 4.616, -7.103], [-0.006, 10.784, -7.104], [-0.001, 7.699, -7.099], [-3.08, 4.622, -7.068], [3.078, 4.622, -7.067], [3.079, 7.702, -7.064], [-3.08, 7.699, -7.063], [-1.53, 1.544, -5.991], [1.529, 1.538, -5.991], [1.528, 10.778, -5.991], [-1.535, 10.779, -5.989], [-1.529, 4.619, -5.991], [1.535, 4.618, -5.989], [1.533, 7.697, -5.988], [-1.533, 7.7, -5.988], [-1.535, 3.082, -4.902], [-1.536, 6.158, -4.903], [-4.623, 6.158, -4.902], [1.536, 3.078, -4.902], [1.535, 6.158, -4.901], [1.535, 9.239, -4.903], [-1.536, 9.239, -4.901], [4.621, 6.162, -4.902], [0.0, 0.0, -3.81], [0.0, 3.079, -3.81], [-3.079, 3.079, -3.81], [-3.079, 6.157, -3.81], [3.079, 3.079, -3.81], [3.079, 6.157, -3.81], [0.0, 6.157, -3.81], [0.0, 9.236, -3.81], [0.0, 1.539, -2.721], [0.0, 4.618, -2.721], [-3.079, 4.618, -2.721], [-3.079, 7.696, -2.721], [3.079, 4.618, -2.721], [3.079, 7.696, -2.721], [0.0, 7.696, -2.721], [0.0, 10.775, -2.721], [1.539, 10.775, -1.633], [1.539, 1.539, -1.633], [4.618, 7.696, -1.633], [-1.539, 4.618, -1.633], [-1.539, 7.696, -1.633], [4.618, 4.618, -1.633], [1.539, 4.618, -1.633], [1.539, 7.696, -1.633], [-4.618, 6.157, -0.544], [1.539, 3.079, -0.544], [-1.539, 3.079, -0.544], [-1.539, 6.157, -0.544], [-1.539, 9.236, -0.544], [4.618, 6.157, -0.544], [1.539, 6.157, -0.544], [1.539, 9.236, -0.544], [-3.079, 3.079, 0.544], [-3.079, 6.157, 0.544], [0.0, 0.0, 0.544], [0.0, 3.079, 0.544], [0.0, 6.157, 0.544], [0.0, 9.236, 0.544], [3.079, 3.079, 0.544], [3.079, 6.157, 0.544], [-3.079, 4.618, 1.633], [-3.079, 7.696, 1.633], [0.0, 1.539, 1.633], [0.0, 4.618, 1.633], [0.0, 7.696, 1.633], [0.0, 10.775, 1.633], [3.079, 4.618, 1.633], [3.079, 7.696, 1.633], [4.618, 7.696, 2.721], [-1.539, 4.618, 2.721], [-4.618, 4.618, 2.721], [1.539, 1.539, 2.721], [1.539, 4.618, 2.721], [1.539, 7.696, 2.721], [-1.539, 7.696, 2.721], [4.618, 4.618, 2.721], [-1.539, 3.079, 3.81], [-1.539, 6.157, 3.81], [-4.618, 6.157, 3.81], [1.539, 3.079, 3.81], [1.539, 6.157, 3.81], [1.539, 9.236, 3.81], [-1.539, 9.236, 3.81], [4.618, 6.157, 3.81], [0.001, -0.005, 4.898], [0.0, 3.08, 4.898], [-3.08, 3.086, 4.899], [-3.077, 6.146, 4.899], [3.078, 3.082, 4.896], [3.08, 6.15, 4.896], [-0.001, 6.145, 4.898], [0.001, 9.244, 4.898], [-3.078, 7.693, 5.973], [3.078, 7.695, 5.972], [0.0, 1.537, 5.976], [-0.0, 7.694, 5.977], [3.079, 4.616, 6.004], [0.008, 10.778, 6.01], [-0.006, 4.611, 6.01], [-3.078, 4.616, 6.017], [1.543, 7.695, 7.045], [-1.544, 7.69, 7.046], [-1.536, 1.55, 7.055], [-4.62, 7.678, 7.056], [4.624, 4.628, 7.098], [1.536, 4.602, 7.098], [-1.54, 4.604, 7.121], [-4.615, 4.624, 7.122], [1.558, 3.056, 8.142], [4.597, 6.174, 8.141], [-1.554, 6.168, 8.171], [1.555, 9.217, 8.171], [-1.511, 9.247, 8.181], [1.511, 6.138, 8.183], [-4.617, 6.176, 8.197], [-1.539, 3.053, 8.195], [3.064, 6.424, 9.182], [-3.064, 8.966, 9.182], [0.04, 8.877, 9.202], [-0.038, 6.508, 9.204], [0.035, 2.742, 9.247], [-0.039, 0.322, 9.257], [3.076, 9.112, 9.328], [-3.075, 6.266, 9.33], [3.085, 4.617, 10.924], [-0.535, 5.857, 11.535], [0.548, 9.519, 11.529], [-3.072, 4.609, 11.913], [-1.952, 8.251, 11.95], [1.963, 7.13, 11.964], [0.65, 3.393, 12.079], [5.525, 5.823, 12.089], [-1.764, 2.166, 12.221], [-4.38, 7.053, 12.211], [-1.836, 8.33, 14.876], [1.853, 7.066, 14.9], [-3.071, 4.614, 14.947], [0.625, 9.53, 15.018], [-0.607, 5.859, 14.954], [-1.836, 2.154, 15.028], [-4.303, 7.072, 15.017], [0.633, 3.415, 14.999], [5.539, 5.815, 15.016], [3.087, 4.616, 15.164], [-1.838, 8.308, 17.927], [-3.072, 4.61, 17.917], [1.86, 7.081, 17.944], [0.621, 3.369, 17.949], [5.558, 5.846, 17.988], [-1.845, 2.145, 17.996], [3.084, 4.614, 17.977], [-4.296, 7.076, 17.953], [0.63, 9.537, 17.948], [-0.608, 5.847, 17.868]]}, "structure_relaxed_in_r2scan": {"lattice_angstrom": [[6.157, 6.157, 0.0], [-6.157, 6.157, 0.0], [-0.609, -1.856, 36.609]], "species": ["Er", "As", "As", "Er", "Er", "Er", "Er", "As", "As", "As", "As", "As", "Er", "Er", "Er", "Er", "Er", "As", "As", "As", "Si", "Si", "Si", "Si", "Si", "Si", "Si", "Si", "C", "C", "C", "C", "C", "C", "C", "C", "Si", "Si", "Si", "Si", "Si", "Si", "Si", "Si", "C", "C", "C", "C", "C", "C", "C", "C", "Si", "Si", "Si", "Si", "Si", "Si", "Si", "Si", "C", "C", "C", "C", "C", "C", "C", "C", "Si", "Si", "Si", "Si", "Si", "Si", "Si", "Si", "C", "C", "C", "C", "C", "C", "C", "C", "Si", "Si", "Si", "Si", "Si", "Si", "Si", "Si", "C", "C", "C", "C", "C", "C", "C", "C", "Si", "Si", "Si", "Si", "Si", "Si", "Si", "Si", "C", "C", "C", "C", "C", "C", "C", "C", "Si", "Si", "Si", "Si", "Si", "Si", "Si", "Si", "C", "C", "C", "C", "C", "C", "C", "C", "Si", "Si", "Si", "Si", "Si", "Si", "Si", "Si", "C", "C", "C", "C", "C", "C", "C", "C", "Si", "Si", "Si", "Si", "Si", "Si", "Si", "Si", "C", "C", "C", "C", "C", "C", "C", "C", "Si", "Si", "Si", "Si", "Si", "Si", "Si", "Si", "As", "As", "As", "Er", "Er", "Er", "Er", "Er", "As", "As", "As", "As", "As", "Er", "Er", "Er", "Er", "As", "As", "Er", "Er", "Er", "Er", "Er", "Er", "As", "As", "As", "As", "As"], "cartesian_positions_angstrom": [[-0.003, 7.703, -16.167], [1.194, 5.259, -15.951], [-1.197, 10.155, -15.966], [2.454, 2.77, -15.945], [3.708, 6.478, -15.919], [-1.237, 4.014, -15.9], [-4.919, 5.234, -15.933], [0.003, 1.541, -15.862], [2.439, 8.929, -15.858], [-2.443, 6.475, -15.866], [2.453, 2.846, -13.168], [3.706, 6.396, -13.149], [-1.233, 10.144, -13.089], [1.238, 5.255, -13.085], [2.549, 8.819, -12.971], [-2.548, 6.58, -12.981], [0.003, 1.542, -12.873], [-4.903, 5.142, -12.658], [-1.252, 4.1, -12.659], [-0.001, 7.7, -12.051], [4.482, 7.705, -10.404], [-4.484, 7.69, -10.405], [1.86, 4.646, -10.354], [4.293, 4.592, -10.355], [-4.283, 4.662, -10.293], [-1.874, 4.576, -10.292], [1.8, 7.714, -10.263], [-1.8, 7.682, -10.265], [1.568, 3.071, -9.289], [4.589, 6.167, -9.291], [1.519, 9.267, -9.267], [-1.52, 6.129, -9.268], [-4.601, 6.174, -9.26], [-1.555, 3.064, -9.26], [1.561, 6.187, -9.232], [-1.562, 9.209, -9.233], [6.138, 6.163, -8.22], [0.019, 3.074, -8.218], [-0.024, 9.24, -8.189], [0.023, 6.156, -8.189], [3.09, 6.162, -8.151], [3.066, 3.076, -8.151], [3.081, 9.235, -8.134], [-3.08, 6.16, -8.134], [-0.0, 1.539, -7.108], [0.01, 4.611, -7.105], [-0.01, 10.783, -7.104], [-0.0, 7.698, -7.092], [-3.078, 4.619, -7.065], [3.078, 4.619, -7.07], [3.079, 7.702, -7.058], [-3.079, 7.692, -7.058], [-1.528, 1.545, -5.992], [1.528, 1.535, -5.992], [1.525, 10.778, -5.992], [-1.538, 10.779, -5.992], [-1.525, 4.616, -5.992], [1.537, 4.616, -5.993], [1.532, 7.696, -5.987], [-1.532, 7.698, -5.987], [-1.534, 3.081, -4.9], [-1.534, 6.155, -4.902], [-4.624, 6.156, -4.9], [1.537, 3.076, -4.902], [1.537, 6.155, -4.9], [1.534, 9.238, -4.902], [-1.537, 9.238, -4.9], [4.62, 6.16, -4.902], [0.0, 0.0, -3.81], [0.0, 3.079, -3.81], [-3.079, 3.079, -3.81], [-3.079, 6.157, -3.81], [3.079, 3.079, -3.81], [3.079, 6.157, -3.81], [0.0, 6.157, -3.81], [0.0, 9.236, -3.81], [0.0, 1.539, -2.721], [0.0, 4.618, -2.721], [-3.079, 4.618, -2.721], [-3.079, 7.696, -2.721], [3.079, 4.618, -2.721], [3.079, 7.696, -2.721], [0.0, 7.696, -2.721], [0.0, 10.775, -2.721], [1.539, 10.775, -1.633], [1.539, 1.539, -1.633], [4.618, 7.696, -1.633], [-1.539, 4.618, -1.633], [-1.539, 7.696, -1.633], [4.618, 4.618, -1.633], [1.539, 4.618, -1.633], [1.539, 7.696, -1.633], [-4.618, 6.157, -0.544], [1.539, 3.079, -0.544], [-1.539, 3.079, -0.544], [-1.539, 6.157, -0.544], [-1.539, 9.236, -0.544], [4.618, 6.157, -0.544], [1.539, 6.157, -0.544], [1.539, 9.236, -0.544], [-3.079, 3.079, 0.544], [-3.079, 6.157, 0.544], [0.0, 0.0, 0.544], [0.0, 3.079, 0.544], [0.0, 6.157, 0.544], [0.0, 9.236, 0.544], [3.079, 3.079, 0.544], [3.079, 6.157, 0.544], [-3.079, 4.618, 1.633], [-3.079, 7.696, 1.633], [0.0, 1.539, 1.633], [0.0, 4.618, 1.633], [0.0, 7.696, 1.633], [0.0, 10.775, 1.633], [3.079, 4.618, 1.633], [3.079, 7.696, 1.633], [4.618, 7.696, 2.721], [-1.539, 4.618, 2.721], [-4.618, 4.618, 2.721], [1.539, 1.539, 2.721], [1.539, 4.618, 2.721], [1.539, 7.696, 2.721], [-1.539, 7.696, 2.721], [4.618, 4.618, 2.721], [-1.539, 3.079, 3.81], [-1.539, 6.157, 3.81], [-4.618, 6.157, 3.81], [1.539, 3.079, 3.81], [1.539, 6.157, 3.81], [1.539, 9.236, 3.81], [-1.539, 9.236, 3.81], [4.618, 6.157, 3.81], [0.002, -0.001, 4.903], [-0.001, 3.079, 4.903], [-3.081, 3.089, 4.902], [-3.076, 6.147, 4.903], [3.078, 3.084, 4.899], [3.079, 6.151, 4.898], [-0.002, 6.144, 4.902], [0.002, 9.248, 4.902], [-3.074, 7.695, 5.972], [3.074, 7.697, 5.971], [0.001, 1.539, 5.983], [0.0, 7.696, 5.978], [3.079, 4.618, 6.002], [0.007, 10.784, 6.014], [-0.006, 4.608, 6.014], [-3.079, 4.618, 6.017], [1.542, 7.698, 7.047], [-1.541, 7.694, 7.048], [-1.542, 1.551, 7.064], [-4.614, 7.684, 7.066], [4.621, 4.641, 7.102], [1.538, 4.595, 7.101], [-1.543, 4.599, 7.129], [-4.613, 4.636, 7.131], [1.568, 3.058, 8.147], [4.59, 6.179, 8.147], [-1.554, 6.172, 8.173], [1.556, 9.22, 8.172], [-1.509, 9.256, 8.182], [1.511, 6.137, 8.182], [-4.61, 6.185, 8.205], [-1.548, 3.05, 8.2], [3.064, 6.419, 9.18], [-3.062, 8.974, 9.18], [0.045, 8.901, 9.206], [-0.042, 6.492, 9.206], [0.025, 2.755, 9.265], [-0.028, 0.322, 9.274], [3.073, 9.103, 9.319], [-3.07, 6.289, 9.319], [3.082, 4.62, 10.975], [-0.517, 5.866, 11.576], [0.524, 9.522, 11.568], [-3.076, 4.611, 11.794], [-1.954, 8.224, 11.889], [1.964, 7.169, 11.9], [0.634, 3.372, 12.002], [5.53, 5.851, 12.017], [-1.775, 2.159, 12.11], [-4.373, 7.066, 12.096], [-1.842, 8.334, 14.771], [1.853, 7.063, 14.792], [-3.073, 4.614, 14.81], [0.617, 9.54, 14.872], [-0.604, 5.852, 14.793], [-1.847, 2.165, 14.894], [-4.298, 7.064, 14.875], [0.631, 3.418, 14.875], [5.534, 5.814, 14.906], [3.086, 4.619, 15.059], [-1.843, 8.309, 17.75], [-3.078, 4.612, 17.73], [1.86, 7.09, 17.775], [0.62, 3.37, 17.77], [5.555, 5.853, 17.834], [-1.846, 2.147, 17.824], [3.08, 4.614, 17.81], [-4.302, 7.083, 17.772], [0.63, 9.538, 17.774], [-0.61, 5.854, 17.676]]}}], "notes_on_the_results": {"notes": ["the search could add or remove atoms at the chemical potentials given, as if from a reservoir, and the interface energy includes what that gained; had the two crystals been their only source, with pure elements left over, the same cells would give 2.69 J/m², or less if those elements reacted in turn"]}, "run_times": ["structure search with the learned potential PET-MAD (202 atoms): 1,046 s on 16 vCPUs (AMD EPYC).", "r²SCAN relaxation in our DFT code (202 atoms): 208 s on 16 vCPUs (AMD EPYC).", "r²SCAN single point in our DFT code (202 atoms): 1,877 s on 16 vCPUs (Intel Xeon)."]}